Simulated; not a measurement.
{"formula": "LaScAl", "space_group": "P4/nmm", "property": "Bader charges", "method": {"name": "r²SCAN, with Bader's analysis of the density", "program": "our DFT code", "known_error": "In our tests on over 100 crystals, our DFT code's and VASP's mean charges of an element differed by 0.01 e in the median, and by about 0.3 e at most, in perchlorates, where our DFT code's match a calculation with all the electrons."}, "notes": ["A Bader charge is not an oxidation state: in a salt it's usually smaller, and in an alloy it also counts how the atoms share the space.", "Our own script averages the atoms' charges, and gives any maximum of the density on a bond between two like atoms of a non-metal or metalloid to those atoms.", "Electrons between the atoms, as in an electride, count as an atom's unless the density has a maximum there.", "The remaining notes are on the crystal's structure and ground state.", "r²SCAN can give a metal moments that are too large, or that the real one lacks, and can choose the wrong order."], "caution": "The crystal's structure or ground state is in some doubt; see the notes after the results.", "structure": {"origin_choice": 2, "cell": {"a": 3.555, "c": 12.624}, "sites": [["La", "2c", 0.25, 0.25, 0.137], ["Sc", "2c", 0.25, 0.25, 0.4234], ["Al", "2c", 0.25, 0.25, 0.6971]], "relaxed_in": "r²SCAN", "starting_structure": "a calculated one from the Alexandria database"}, "values": {"mean_charges_e": {"La": 0.6, "Sc": 1.06, "Al": -1.61}, "mean_basin_volumes_Å3": {"La": 32.9, "Sc": 15.4, "Al": 31.1}, "electrons_outside_the_atoms_per_formula_unit": 0.05}, "ground_state": {"method": "r²SCAN", "program": "our DFT code", "energy_above_hull_meV_per_atom": 82, "magnetic_order": "ferromagnetic", "kind_of_order_is_decided_in_this_method": false}, "notes_on_the_results": {"notes": ["The density has maxima away from the nuclei, whose 0.05 electrons per formula unit belong to no atom.", "The remaining notes are on the crystal's structure and ground state.", "The magnetic order is undecided, since the lowest states are too close to rank with confidence."]}, "run_times": {"this_property": ["Our DFT code, r²SCAN single point with Bader charges (6 atoms, 576 k-points, spin-polarised): 62 s on 4 vCPUs (Intel Xeon)."]}}